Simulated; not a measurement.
{"formula": "LaFePoO6", "space_group": "P-31c", "property": "altermagnetism and spin splitting", "method": {"name": "r²SCAN+U (U = 2.5 eV on Fe)", "program": "dft", "known_error": "Its classing of a given order agreed with a second analysis for all 137 antiferromagnets in our tests, so it is as sure as the calculated order and structure."}, "notes": ["The values leave out spin–orbit coupling.", "The remaining notes are on the crystal's structure and ground state.", "Nearly all the compounds of Po from which the hull is built are copies of like elements' compounds, so a missing competing phase is likelier than usual.", "In our tests on oxides, the gap in r²SCAN with a U missed measured ones by 0.5 eV on average, and was about as often too wide as too narrow.", "r²SCAN+U can choose the wrong magnetic order, or give one to a crystal that really has none."], "structure": {"cell": {"a": 5.338, "c": 10.458}, "sites": [["La", "2b", 0, 0, 0], ["Fe", "2c", "1/3", "2/3", 0.25], ["Po", "2d", "2/3", "1/3", 0.25], ["O", "12i", -0.0015, 0.3673, 0.6418]], "relaxed_in": "r²SCAN+U (U = 2.5 eV on Fe)", "starting_structure": "a guess, made by putting other elements into another crystal's structure, with its cell estimated from like compounds, by learned potentials and a fit to DFT's volumes"}, "values": {"is_altermagnet": false, "largest_spin_moment_within_a_sphere_μB": 4.02}, "ground_state": {"method": "r²SCAN+U", "program": "dft", "energy_above_hull_meV_per_atom": 38, "magnetic_order": "antiferromagnetic"}, "notes_on_the_results": {"notes": ["In the calculated order, spins are opposed in 2/3 of the Fe–Fe pairs at 5.34 Å and in 1/3 at 6.07 Å. The real crystal's pattern can be another.", "It isn't an altermagnet, since a translation takes one spin's atoms to the other's, which makes the two spins' bands the same at every k-point. None of the orders that were searched is one."]}}